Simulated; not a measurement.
{"formula": "MgIrPtZn", "space_group": "F-43m", "property": "orbital make-up of the electronic states", "method": {"name": "r²SCAN, with Löwdin's projections of the states", "program": "our DFT code", "known_error": "In our tests on 61 crystals, our DFT code and VASP agreed within 0.05 eV on a centre and 1 point on a share nine times in ten, but another choice of orbitals often changes a share by 10 to 60% of itself, and typically moves a centre by 0.1 eV, or by 0.3 for an early metal's d and 0.7 for a metal's p."}, "notes": ["Our DFT code projects the states on free atoms' orbitals, made orthogonal by Löwdin's method, and our own script averages over energy, so counts and shares are approximate.", "A shell's centre is the mean energy of the middle 80% of its filled states, over all its element's atoms, and its marks are the means around their 10% and 90% points. Its count includes its share of the bonds, so a formally empty shell has one too.", "In our tests against measurement (in arXiv:1505.05245 and arXiv:2007.11150), r²SCAN put the d states of Zn and Cd 1.6 to 3.2 eV too high.", "Energies are from the Fermi level, and states are counted down to −12 eV, or −17 for Zn 3d. A shell may have gaps between its marks, so its centre is a mean and needn't be a level. Weight in a distant band can pull a mark far out, and the centre too.", "Densities of states are of both spins, and are converged to about 5%, except beside narrow peaks and in dips. Those at the Fermi level are averaged over about 0.1 eV, so beside a steep edge they take in its tail.", "The rest of the states lies in shells that aren't named, such as most elements' outer s, or in no orbital, as between the atoms. Most metals' empty p shells aren't projected on, so their neighbours' counts and shares take in part of that weight.", "These states are calculated without spin–orbit coupling, which would split Ir 5d and Pt 5d."], "structure": {"cell": {"a": 6.112}, "sites": [["Mg", "4a", 0, 0, 0], ["Ir", "4c", 0.25, 0.25, 0.25], ["Pt", "4d", 0.75, 0.75, 0.75], ["Zn", "4b", 0.5, 0.5, 0.5]], "relaxed_in": "r²SCAN", "starting_structure": "a calculated one from the Alexandria database"}, "values": {"filled_shells": {"Ir 5d": {"electrons_per_atom": 8.6, "centre_eV": -2.13, "lower_mark_eV": -4.8, "upper_mark_eV": -0.8}, "Pt 5d": {"electrons_per_atom": 9.3, "centre_eV": -3.31, "lower_mark_eV": -5.4, "upper_mark_eV": -1.4}, "Zn 3d": {"electrons_per_atom": 10.0, "centre_eV": -6.89, "lower_mark_eV": -7.1, "upper_mark_eV": -5.8}}, "states_at_the_fermi_level_per_eV_per_atom": 0.27, "mean_states_per_eV_per_atom_in_ranges_from_the_fermi_level": {"−1.5 to 0 eV": 0.93, "−0.3 to 0 eV": 0.31, "0 to 0.3 eV": 0.25, "0 to 1.5 eV": 0.25}, "shares_at_the_fermi_level_percent": {"Ir 5d": 45, "Pt 5d": 19, "Zn 3d": 1, "the rest": 35}, "states_at_the_fermi_level_per_eV_per_atom_of_its_element": {"Ir 5d": 0.48, "Pt 5d": 0.2, "Zn 3d": 0.012}}, "ground_state": {"method": "r²SCAN", "program": "our DFT code", "energy_above_hull_meV_per_atom": 60, "magnetic_order": "none"}, "notes_on_the_results": {"notes": ["Within 1.5 eV of the Fermi level the density of states, per eV and atom and averaged over about 0.1 eV, is highest (1.93) at −1.30 eV. It stays above half of that from −1.48 to −0.83 eV. Within 1.5 eV of the Fermi level it is lowest (0.12) at +0.65 eV."]}, "run_times": {"this_property": ["Our DFT code, r²SCAN single point with density of states (4 atoms, 10×10×10 k-mesh, 19×19×19 k-mesh for the density of states): 18 s on 4 vCPUs (AMD EPYC)."]}}